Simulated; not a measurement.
{"formula": "Mn3Sb4(N2H4)2(OH)2S8", "space_group": "P-1", "property": "surface energy and band edges", "of": {"face": "(0 0 1)", "termination": "Sb, with S at 0.16 Å, S at 1.78 Å, Sb at 1.93 Å and S at 2.29 Å beneath it as cut"}, "method": {"name": "r²SCAN+rVV10 on a slab, with HSE06 for the band edges that are marked so", "program": "dft", "known_error": "Magnets with a gap are untested, and on ten faces of other crystals ionisation energies were on average 0.8 eV too low in r²SCAN and 0.4 eV off in HSE06, and up to 1.7 and 1.1 too low."}, "notes": ["The slab was started in the crystal's magnetic order, and no other was tried at the face.", "Layers, chains or molecules can stay where the learned potential left them, with forces under the limit, so the outer atoms' moves are unsure.", "The moments are sizes, for each element's outermost atoms, however deep those lie. Each is within a sphere whose radius is about 0.4 of its atom's shortest bond, so a change in that bond at the face changes the value by that alone.", "The slab's atoms weren't shaken in DFT, so any distortion that orders the orbitals at the face may have been missed. In our tests with a U on six faces whose ions have a choice of orbitals, shaking lowered two surface energies, by 12 and 23%.", "The slab is bare and stoichiometric. A learned potential (PET-OMat) chose its cut and starting positions, from which r²SCAN+rVV10 relaxed it, with its middle held. A reconstruction may have been missed.", "The values leave out spin–orbit coupling.", "The remaining notes are on the crystal's structure and ground state.", "Without a U, the gap in r²SCAN+rVV10 of a compound with moments on an open d shell can be several times too narrow.", "r²SCAN+rVV10 can choose the wrong magnetic order, or give one to a crystal that really has none."], "structure": {"cell": {"a": 6.058, "b": 6.287, "c": 12.287, "alpha": 80.98, "beta": 90.21, "gamma": 82.8}, "sites": [["Mn", "1a", 0, 0, 0], ["Mn", "2i", 0.0584, 0.4711, 0.1297], ["Sb", "2i", 0.1604, 0.2267, 0.4603], ["Sb", "2i", 0.3616, 0.7349, 0.3012], ["O", "2i", 0.1343, 0.2992, 0.9957], ["N", "2i", 0.1995, 0.9309, 0.8525], ["N", "2i", 0.2423, 0.7044, 0.8408], ["H", "2i", 0.1139, 0.0085, 0.7827], ["H", "2i", 0.3142, 0.6947, 0.7661], ["H", "2i", 0.2916, 0.2787, 0.9777], ["H", "2i", 0.3476, 0.9939, 0.8523], ["H", "2i", 0.3606, 0.6325, 0.899], ["S", "2i", 0.0094, 0.3798, 0.6865], ["S", "2i", 0.2325, 0.8236, 0.5526], ["S", "2i", 0.2702, 0.1354, 0.2717], ["S", "2i", 0.3565, 0.7327, 0.1016]], "relaxed_in": "r²SCAN+rVV10", "starting_structure": "a calculated one from the Materials Cloud three-dimensional crystals database, as copied in the data set Massive Atomic Diversity", "slab": {"atoms": 124, "thickness_A": 24.3, "surface_cell": {"a": 6.29, "b": 12.12, "gamma": 82.8}}}, "values": {"surface_energy_J_per_m2": 0.51, "ionisation_energy_eV": 5.31, "electron_affinity_eV": 4.17, "ionisation_energy_hse06_eV": 6.08, "electron_affinity_hse06_eV": 3.94, "gap_at_face_eV": 1.14, "tensile_surface_stress_averaged_over_directions_N_per_m": 0.0, "outer_atoms_move_out_from_slab_middle_A": {"Sb": -0.18}, "moment_within_spheres_of_topmost_atoms_μB": {"Mn": 4.08}, "their_moment_within_spheres_in_the_crystal_μB": {"Mn": 4.08}}, "ground_state": {"method": "r²SCAN+rVV10", "program": "dft", "energy_above_hull_meV_per_atom": 72, "magnetic_order": "antiferromagnetic"}, "notes_on_the_results": {"notes": ["The cut breaks 5.3 Sb–S (2.59 Å) bonds per nm², besides 10.6 Sb–S (3.18 to 3.30 Å) contacts, for the two new faces together."]}, "run_times": {"this_property": ["The learned potential PET-OMat, first guess at the structure, which DFT may not use (62 atoms): 18 s on 4 vCPUs (AMD EPYC).", "The learned potential PET-OMat, screening and relaxations of candidate slabs, 5 runs: from 9 s (at most 96 atoms) to 26 min (at most 200 atoms, 11 faces) on 16 vCPUs, summing to 41 min.", "r²SCAN+rVV10 relaxation in a fixed cell, 6 runs (spin-polarised, cell with vacuum): from 53 s (62 atoms, 6 k-points, 8 steps) to 9.6 min (186 atoms, 4 k-points, 10 steps) on 16 vCPUs, summing to 26 min.", "r²SCAN+rVV10 single point, 12 runs (spin-polarised): from 16 s (62 atoms, 2 k-points, cell with vacuum) to 2.8 min (186 atoms, 4 k-points, cell with vacuum) on 16 vCPUs, summing to 13 min.", "r²SCAN+rVV10 single point with band energies, 4 runs (spin-polarised): from 20 s (62 atoms, 12 k-points, bands at 1 k-point) to 12 min (186 atoms, 4 k-points, bands at 14 k-points, cell with vacuum) on 16 vCPUs, summing to 20 min.", "HSE06 single point with band energies (62 atoms, 8 k-points, bands at 2 k-points, spin-polarised): 2.6 min on 32 vCPUs (Intel Xeon).", "HSE06 single point, 3 runs (spin-polarised, cell with vacuum): from 83 s (62 atoms, 2 k-points) to 4.1 min (124 atoms, 2 k-points) on 16 vCPUs (AMD EPYC), summing to 7.7 min.", "Together these used 30 vCPU-hours.", "These runs were for 3 cuts of its faces together."]}}